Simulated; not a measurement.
{"formula": "RbK2NpO5", "space_group": "Immm", "property": "electric field gradients and quadrupole couplings", "method": {"name": "r²SCAN", "program": "dft", "known_error": "In our tests on 74 crystals, 83 quadrupole couplings of various elements lay typically 10% from the measured ones, and within 25% four times in five, though small ones can be far off."}, "notes": ["The gradients are for atoms at rest. Vzz is the tensor's principal value of largest size. A coupling is the size of eQVzz/h, for the isotope's tabulated quadrupole moment Q (Stone, IAEA, INDC(NDS)-0833, 2021). A site's number counts its element's sites in the structure's order. The gradients are calculated with harder PAW data than usual, which can change the gradients at elements other than Np by about a tenth.", "Spin–orbit coupling is left out, which can move the gradients at and beside Np. In our tests it moved some heavy elements' by next to nothing, and Bi's in Bi₂Se₃ by over half.", "The remaining notes are on the crystal's structure and ground state.", "Where empty 5f levels set the gap, that in r²SCAN can be far narrower than a hybrid functional's, and we haven't tested it against measurement.", "With spin–orbit coupling a gap in r²SCAN is usually too narrow, so it needn't be nearer the real one than the gap without."], "values": {"sites": {"Rb": {"Vzz_1e21_V_per_m2": 7.54, "asymmetry": 0.17, "isotope": "87Rb", "quadrupole_coupling_size_MHz": 24.3, "highest_NQR_line_MHz": 12.2}, "K": {"Vzz_1e21_V_per_m2": -2.52, "asymmetry": 0.43, "isotope": "39K", "quadrupole_coupling_size_MHz": 3.68, "highest_NQR_line_MHz": 1.89}, "Np": {"Vzz_1e21_V_per_m2": -48.9, "asymmetry": 0.02, "Vzz_axis": "along a (towards a neighbouring O)"}, "O1": {"Vzz_1e21_V_per_m2": 3.87, "asymmetry": 0.28, "isotope": "17O", "quadrupole_coupling_size_MHz": 2.4, "highest_NQR_line_MHz": 0.708}, "O2": {"Vzz_1e21_V_per_m2": 3.35, "asymmetry": 0.71, "isotope": "17O", "quadrupole_coupling_size_MHz": 2.07, "highest_NQR_line_MHz": 0.576}}}, "structure": {"cell": {"a": 4.338, "b": 6.308, "c": 12.246}, "sites": [["Rb", "2a", 0, 0, 0], ["K", "4j", 0.5, 0, 0.2751], ["Np", "2c", 0.5, 0.5, 0], ["O", "2d", 0.5, 0, 0.5], ["O", "8l", 0, 0.2153, 0.3862]], "relaxed_in": "r²SCAN", "starting_structure": "a calculated one from the Alexandria database"}, "ground_state": {"method": "r²SCAN", "program": "dft", "energy_above_hull_meV_per_atom": 0, "magnetic_order": "none"}, "run_times": {"this_property": ["r²SCAN single point with electric field gradients (9 atoms, 243 k-points, 800 eV cutoff): 45 s on 4 vCPUs (Intel Xeon)."]}}